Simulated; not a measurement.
{"formula": "Tb2SiCl2", "space_group": "P-3m1", "property": "point defect", "of": {"defect": "interstitial Tb"}, "method": {"name": "HSE06 supercell at one k-point, with the atoms held where r²SCAN+rVV10 left them after a search in PBEsol, and corrected for its size, with the 4f electrons of Tb held in the core, as many as Tb³⁺ has", "program": "VASP 6.6.1, with our DFT code for the band gap and the permittivities, and pydefect 0.10.1 for the correction", "known_error": "This sort of defect wasn't checked systematically, but donors' levels deeper than 0.1 eV were 0.3 eV from measured ones on average, and anion vacancies' 0.5 eV; any level at which the 4f shell of Tb gains or loses an electron is missing, and so is any charge that needs one; those tests had no host whose gap r²SCAN closes."}, "notes": ["Each charge's spin was chosen at a k-point that splits degenerate levels, and in PBEsol unless another came close there, so a higher one may be the true one. Only its likeliest places were calculated, so a lower one may have been missed. Only the nearest neighbours are listed, so longer bonds may be left out.", "The remaining notes are on the crystal's structure and ground state.", "Tb is calculated as trivalent, with its 4f electrons held in the core, so their moment and levels are left out. Its PAW file is pslibrary's, regenerated with an added f projector that was set by agreement with VASP."], "caution": "Some of these results are doubtful; see the notes after them.", "structure": {"cell": {"a": 4.056, "c": 9.167}, "sites": [["Tb", "2d", "1/3", "2/3", 0.1772], ["Si", "1a", 0, 0, 0], ["Cl", "2d", "1/3", "2/3", 0.6533]], "relaxed_in": "r²SCAN+rVV10", "starting_structure": "a calculated one from the Open Quantum Materials Database"}, "values": {"host_band_gap_eV": 0.19, "stable_charges": null, "transition_levels": [{"charges": "+3/+2", "above_valence_band_eV": 0.07, "below_conduction_band_eV": 0.12}, {"charges": "+2/+1", "above_valence_band_eV": null, "below_conduction_band_eV": null}, {"charges": "+1/0", "above_valence_band_eV": null, "below_conduction_band_eV": null}]}, "ground_state": {"method": "r²SCAN+rVV10", "program": "our DFT code", "energy_above_hull_meV_per_atom": 0, "magnetic_order_without_4f_moments": "none"}, "notes_on_the_results": {"notes": ["Charges from +3 to −1 were calculated, in a supercell of 50 atoms whose images lie 10.7 Å apart. There, at one mean-value k-point, away from Γ, VASP relaxed 14 defect structures with PBEsol, and then, with r²SCAN+rVV10, the best at each charge that the defect held. A relaxation stops, often at its first step in the second functional, once it is predicted to gain under 4 meV more in the first or 8 meV in the second, and that gain is counted. One that runs out of steps may have up to 50 meV left. The size correction (after Kumagai and Oba) uses a static permittivity of 6 to 36 by axis, from our DFT code's perturbation theory with r²SCAN. That functional gives this crystal next to no gap, so the permittivity is a rough one, from a coarse k-mesh that avoids the points of high symmetry.", "VASP then ran HSE06 on four of the defect's structures and on the perfect cell, with the atoms held. Those are the states that were stable in r²SCAN or might become so, and the hybrid hasn't tested any other charge. The valence-band top is the perfect cell's highest level, moved by r²SCAN's step from its k-point to the true top, and the gap of 0.2 eV is HSE06's by our DFT code. The 4f electrons of Tb are held in the core, so any band edge, level or trapping that they would bring is left out.", "As the Fermi level rises through the gap, the defect's charge seems to go from +3 to +2, then +1, then 0. (+3/+2) lies 0.07 eV above the valence-band top and 0.12 eV below the conduction-band bottom. (+2/+1) isn't settled: at a charge of +1, a further electron may well be held like the one before it, but this method can't show by how much. (+1/0) isn't settled: at a charge of +1, a further electron may well be held like the one before it, but this method can't show by how much. It isn't known whether the defect can turn negative.", "Counting from the valence-band top, the study from r²SCAN+rVV10's energies, in the same gap, has (+3/+2) at 0.05 eV; (+2/+1) not settled; (+1/0) not settled. Not all of that study's levels are settled.", "At a charge of +3, it has 6 Cl at 2.66 Å. At a charge of +2, with one unpaired electron and 43% of the atoms' spin on one Tb, it has 6 Cl at 2.68 Å.", "That near the valence-band top, and at so high a charge, (+3/+2) may not lie in the gap at all, given the error of the correction for the cell's size. Not every starting structure settled in the search for a distortion that traps an electron at a charge of +3, so a lower state at a charge of +2 may have been missed.", "These further numbers aren't settled. By HSE06's own states, at +3, +2, +1 and 0, (+2/+1) lies 0.11 eV inside the conduction band, and (+1/0) lies 0.20 eV inside the conduction band.", "In r²SCAN+rVV10 the crystal's bands meet or nearly do, so its step to the valence-band top is rough.", "The remaining notes are on the crystal's structure and ground state.", "The ground state's bands, in r²SCAN+rVV10, touch or overlap only slightly, and that functional can close a real gap."]}, "run_times": {"this_property": ["Our DFT code, r²SCAN single point, 2 runs (5 atoms): 5 s (72 k-points) and 11 s (882 k-points) on 4 vCPUs (Intel Xeon).", "Our DFT code, r²SCAN single point with band energies, 3 runs (5 atoms): from 5 s (196 k-points, bands at 4 k-points) to 18 s (450 k-points, bands at 207 k-points) on 4 vCPUs (Intel Xeon), summing to 30 s.", "Our DFT code, r²SCAN single point with band energies (5 atoms, 450 k-points, bands at 640 k-points): 15 s on 16 vCPUs (Intel Xeon).", "Our DFT code, HSE06 single point (5 atoms, 144 k-points): 20 s on 16 vCPUs (Intel Xeon).", "Our DFT code, HSE06 single point with band energies (5 atoms, 144 k-points, bands at 6 k-points): 51 s on 16 vCPUs (Intel Xeon).", "Our DFT code, r²SCAN DFPT permittivity and Born charges with their ground state (5 atoms, 81 k-points): 1.9 min on 4 vCPUs (Intel Xeon).", "Our DFT code, r²SCAN DFPT Γ-point phonons with their ground state (5 atoms, 81 k-points): 2.8 min on 4 vCPUs (Intel Xeon).", "pydefect, finite-size charge corrections, 20 runs: 2 to 4 s each on 4 vCPUs (AMD EPYC), summing to 56 s.", "Its runs, timed or not, include those on the perfect crystal, and the semilocal search for the defect's structures."]}}